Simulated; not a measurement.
{"material": "amorphous SiO₂/largely crystalline HfO₂ with an oxide layer of 75% B and 25% Nb", "family": "dipole layers between amorphous silica and largely crystalline hafnia", "design": {"dopant": "Nb", "codopant": "B", "share": 75}, "added_cations_1e14_per_cm2": {"B": 5.44, "Nb": 1.81}, "method": "Learned potentials made this structure. NEP89 quenched the two films, and PET-MAD relaxed them, and then, with every mass set to 25 u, melted the middle of the stack at 5000 K, held it at 3200 K for 4.5 ps, cooled it to 1400 K in 9 ps and then to 100 K, and relaxed it. r²SCAN at 500 eV (PAW, Γ point, dipole correction) then relaxed it for up to 12 steps, towards 0.12 eV/Å. Atoms tagged 0 stayed where the potentials put them, and those tagged 2 moved as one body. The undoped stacks' and crystalline oxides' values were calculated beforehand in the DFT code, with the same PAW files. A threshold shift is the vacuum step of a blank, which is the same stack with a layer of HfO₂, less this stack's.", "check_against_measurements": "This method missed its check: for six elements, differences between mean shifts were 0.32 V off, where 0.25 was allowed and predicting no change gives 0.44. That supports a large change's direction, and not its size. The other quantities are unchecked. No measured shift was compared for B. No measured shift was compared for Nb.", "limits": "There is no silicon channel, gate metal or fixed charge, and the layer was put at the interface by hand. The potentials have no explicit long-range electrostatics. PET-MAD's energies favour large dipoles more than r²SCAN's do, so it probably exaggerates differences between layers. The slab's free faces can set its gap. The melt's height is fixed by an assumed volume for each oxide, which the added thickness mostly repeats.", "note": "This is one small glass. Its step scatters from glass to glass by 0.6 to 1.2 V, depending on the layer, so only the mean of many is a prediction. A state's shares are as the DFT code divides it among the atoms, and another division would give other shares.", "zero_of_the_shifts": "The blank only adds HfO₂ to HfO₂, which should shift nothing, yet its vacuum step lies 0.26 ± 0.05 V from that of the stack with no layer, for an unknown cause. So the zero of these shifts is unsure by about that much, and those from the blank were mostly more negative than the measured ones. This layer's mean shift is negative from the blank and positive from the stack with no layer, so the calculation doesn't show which way it moves a threshold.", "threshold_shift_of_all_cells_V": {"mean": -0.099, "standard_error": 0.079, "cells": 126, "mean_from_the_stack_with_no_layer": 0.168}, "r2SCAN": {"vacuum_step_hafnia_less_silica_eV": -1.195, "slab_gap_eV": 3.43, "highest_filled_state_shares": {"O": 0.94, "Si": 0.0, "Hf": 0.05, "Nb": 0.0, "B": 0.0}, "lowest_empty_state_shares": {"O": 0.31, "Si": 0.0, "Hf": 0.06, "Nb": 0.62, "B": 0.0}, "threshold_shift_V": -0.143, "largest_force_left_eV_per_angstrom": 0.073, "dopants": {"B": {"effective_coordination_number": 2.98, "oxygen_bond_angstrom": 1.37, "share_of_its_oxygens_on_Si": 0.5, "share_of_its_oxygens_on_Hf": 0.31}, "Nb": {"effective_coordination_number": 4.96, "oxygen_bond_angstrom": 1.937, "share_of_its_oxygens_on_Si": 0.09, "share_of_its_oxygens_on_Hf": 0.82}}, "Si_O_Si_bridges": 42, "oxygens_on_one_Si": 12, "O_O_bonds": 0}, "structure_from_the_learned_potentials": {"cell_angstrom": [10.5, 10.5, 29.0], "elements": "O Si O O O O Si O O O Si O O O Si O O Si O Si O Si O O O Si O Si Si O Si Si O O O O Si O O O O O Si O O O O O Si Si Si Si O O O O O O O O Si O O Si Si Si O O Si O Si O Hf O O O Hf Hf Hf O O O Hf Hf O O O Hf Hf O O Hf O O O O Hf O O Hf Hf Hf O O O O O O Hf O Hf O O O O O Hf O Hf Hf O Hf O Hf O O O O O O Hf O Hf O O O O O Hf Hf O O O O O Nb B O O B O O O Nb B O B O O O O O B O O B", "tags": "1010111101100101101110101000101111011100001000010010101001000001011011002222222111221221121211111221122211222111212121212121212122112212121112111111111111111111111111", "positions_angstrom": [[6.831, 5.391, 11.964], [9.276, 6.598, 8.767], [2.705, 0.416, 11.113], [2.996, 5.014, 5.05], [6.581, 3.122, 10.597], [7.553, 9.878, 13.359], [8.177, 6.252, 11.704], [1.082, 0.667, 13.024], [1.563, 6.036, 6.781], [8.562, 6.246, 10.152], [2.676, 0.855, 12.668], [9.256, 2.443, 7.335], [2.486, 1.594, 8.775], [8.9, 1.49, 12.744], [8.118, 1.306, 7.224], [10.087, 4.136, 10.948], [2.328, 4.869, 13.393], [5.619, 5.34, 8.321], [4.896, 1.296, 9.957], [3.446, 0.637, 9.725], [8.114, 7.746, 12.234], [3.418, 9.474, 7.304], [2.952, 2.4, 13.051], [8.483, 7.932, 8.249], [4.007, 0.176, 13.306], [4.455, 5.193, 5.753], [5.246, 6.572, 5.391], [1.819, 4.564, 6.118], [7.392, 0.822, 12.66], [4.248, 5.209, 7.411], [4.783, 7.41, 16.396], [0.692, 3.18, 10.228], [1.739, 9.407, 19.929], [9.336, 5.596, 12.612], [0.328, 7.123, 8.714], [5.317, 5.319, 9.87], [10.264, 0.836, 12.054], [2.106, 3.644, 10.921], [0.644, 3.569, 8.622], [4.739, 2.2, 7.467], [10.146, 8.079, 6.34], [4.772, 8.794, 6.728], [8.833, 9.0, 12.901], [6.522, 4.073, 7.802], [7.016, 1.912, 6.19], [3.622, 9.763, 8.907], [6.17, 6.789, 7.849], [7.13, 0.612, 11.081], [5.922, 2.996, 6.711], [5.887, 7.631, 6.476], [6.48, 1.597, 9.994], [8.675, 8.676, 6.823], [3.608, 7.734, 15.426], [8.685, 10.321, 6.872], [0.21, 1.674, 10.71], [0.257, 4.085, 6.014], [2.465, 3.141, 6.639], [9.766, 9.783, 11.813], [2.119, 8.528, 7.157], [7.323, 1.287, 8.638], [10.026, 3.853, 7.468], [3.101, 0.407, 6.571], [5.366, 3.873, 5.451], [1.723, 5.255, 14.856], [0.922, 7.451, 7.22], [5.807, 4.446, 11.138], [1.132, 6.74, 14.792], [9.201, 5.213, 7.868], [2.943, 3.822, 12.319], [4.483, 4.198, 12.01], [3.167, 1.871, 7.319], [7.318, 8.254, 5.986], [9.732, 2.352, 22.42], [8.378, 9.356, 23.881], [3.127, 5.852, 23.891], [8.377, 5.851, 23.882], [9.745, 5.851, 22.414], [7.076, 4.099, 23.52], [9.745, 9.353, 22.412], [1.694, 0.97, 18.151], [4.142, 0.154, 18.133], [6.983, 9.312, 20.207], [1.83, 7.601, 23.52], [7.082, 7.602, 23.512], [1.739, 7.989, 17.806], [8.319, 0.616, 21.93], [5.928, 2.354, 23.948], [0.206, 9.428, 18.579], [8.169, 7.599, 19.888], [3.069, 4.094, 21.939], [1.448, 3.967, 18.375], [1.823, 0.604, 23.528], [7.49, 7.168, 15.242], [4.277, 9.312, 20.227], [6.953, 0.271, 18.149], [4.005, 4.456, 18.043], [5.76, 9.36, 18.599], [0.675, 2.352, 23.95], [5.598, 4.1, 22.136], [3.332, 0.95, 16.497], [2.923, 4.094, 19.829], [4.493, 5.852, 22.418], [0.349, 4.099, 22.137], [5.937, 5.857, 23.94], [4.231, 5.848, 20.209], [7.0, 2.375, 19.897], [3.081, 7.604, 21.936], [5.597, 0.606, 22.136], [4.481, 2.353, 22.427], [1.598, 2.33, 20.27], [3.013, 0.655, 19.815], [9.514, 2.344, 20.341], [5.938, 9.35, 23.942], [10.395, 9.224, 16.463], [5.608, 7.604, 22.124], [4.926, 0.959, 15.34], [7.076, 0.605, 23.519], [10.215, 3.585, 13.286], [4.492, 9.354, 22.42], [1.734, 8.335, 15.81], [3.119, 2.355, 23.908], [2.876, 7.704, 19.664], [8.32, 4.093, 21.932], [8.043, 3.982, 19.814], [0.686, 5.856, 23.944], [1.732, 6.037, 19.767], [3.126, 9.355, 23.892], [4.08, 2.398, 20.206], [0.349, 0.606, 22.137], [3.068, 0.616, 21.941], [5.609, 5.807, 18.616], [6.088, 1.472, 13.354], [1.824, 4.099, 23.527], [8.369, 2.354, 23.899], [3.127, 2.898, 16.436], [0.36, 7.603, 22.127], [4.333, 7.537, 18.043], [8.332, 7.604, 21.926], [8.031, 0.647, 19.765], [0.103, 5.68, 18.57], [9.479, 9.434, 20.26], [0.685, 9.349, 23.943], [9.503, 5.723, 20.242], [6.958, 5.72, 20.124], [9.569, 3.835, 18.394], [7.798, 5.487, 16.186], [9.906, 4.01, 14.567], [2.797, 5.196, 16.1], [9.362, 5.98, 16.853], [9.397, 9.125, 15.561], [6.831, 7.519, 18.373], [2.228, 10.215, 15.51], [9.732, 8.804, 14.261], [0.334, 2.347, 18.876], [9.886, 4.408, 12.257], [0.482, 4.277, 15.355], [7.164, 8.386, 15.795], [7.139, 4.609, 17.806], [5.588, 6.006, 16.435], [9.692, 0.762, 18.418], [8.111, 9.326, 15.98], [9.773, 7.626, 18.635], [5.011, 0.864, 14.014], [8.596, 4.198, 15.001], [5.882, 8.657, 16.276], [3.298, 4.154, 16.851]]}, "structure_after_r2SCAN": {"cell_angstrom": [10.5, 10.5, 29.0], "elements": "O Si O O O O Si O O O Si O O O Si O O Si O Si O Si O O O Si O Si Si O Si Si O O O O Si O O O O O Si O O O O O Si Si Si Si O O O O O O O O Si O O Si Si Si O O Si O Si O Hf O O O Hf Hf Hf O O O Hf Hf O O O Hf Hf O O Hf O O O O Hf O O Hf Hf Hf O O O O O O Hf O Hf O O O O O Hf O Hf Hf O Hf O Hf O O O O O O Hf O Hf O O O O O Hf Hf O O O O O Nb B O O B O O O Nb B O B O O O O O B O O B", "tags": "1010111101100101101110101000101111011100001000010010101001000001011011002222222111221221121211111221122211222111212121212121212122112212121112111111111111111111111111", "positions_angstrom": [[6.88, 5.4, 11.952], [9.276, 6.598, 8.767], [2.768, 0.383, 11.124], [2.996, 5.014, 5.05], [6.658, 3.107, 10.592], [7.743, 9.87, 13.404], [8.254, 6.224, 11.741], [1.17, 0.651, 13.051], [1.563, 6.036, 6.781], [8.628, 6.258, 10.183], [2.762, 0.818, 12.681], [9.256, 2.443, 7.335], [2.486, 1.594, 8.775], [8.996, 1.498, 12.705], [8.118, 1.306, 7.224], [10.12, 4.099, 10.94], [2.526, 4.82, 13.433], [5.619, 5.34, 8.321], [4.927, 1.294, 9.966], [3.472, 0.64, 9.726], [8.259, 7.708, 12.306], [3.418, 9.474, 7.304], [3.044, 2.361, 13.02], [8.483, 7.932, 8.249], [4.089, 0.134, 13.316], [4.455, 5.193, 5.753], [5.246, 6.572, 5.391], [1.819, 4.564, 6.118], [7.508, 0.785, 12.663], [4.248, 5.209, 7.411], [5.113, 7.072, 16.484], [0.75, 3.172, 10.223], [2.084, 9.068, 20.045], [9.357, 5.483, 12.656], [0.328, 7.123, 8.714], [5.353, 5.308, 9.872], [10.369, 0.824, 12.057], [2.161, 3.658, 10.918], [0.644, 3.569, 8.622], [4.739, 2.2, 7.467], [10.146, 8.079, 6.34], [4.772, 8.794, 6.728], [9.005, 8.967, 12.939], [6.522, 4.073, 7.802], [7.016, 1.912, 6.19], [3.622, 9.763, 8.907], [6.17, 6.789, 7.849], [7.189, 0.579, 11.089], [5.922, 2.996, 6.711], [5.887, 7.631, 6.476], [6.518, 1.575, 10.018], [8.675, 8.676, 6.823], [3.944, 7.419, 15.507], [8.685, 10.321, 6.872], [0.314, 1.654, 10.709], [0.257, 4.085, 6.014], [2.465, 3.141, 6.639], [9.885, 9.768, 11.818], [2.119, 8.528, 7.157], [7.323, 1.287, 8.638], [10.026, 3.853, 7.468], [3.101, 0.407, 6.571], [5.366, 3.873, 5.451], [1.976, 5.014, 14.95], [0.922, 7.451, 7.22], [5.884, 4.433, 11.124], [1.341, 6.482, 15.008], [9.201, 5.213, 7.868], [3.037, 3.784, 12.301], [4.574, 4.136, 11.983], [3.167, 1.871, 7.319], [7.318, 8.254, 5.986], [10.107, 1.986, 22.497], [8.752, 8.99, 23.958], [3.502, 5.486, 23.968], [8.752, 5.486, 23.959], [10.12, 5.485, 22.491], [7.45, 3.734, 23.597], [10.12, 8.987, 22.489], [2.046, 0.602, 18.232], [4.494, -0.211, 18.188], [7.35, 8.946, 20.279], [2.205, 7.236, 23.598], [7.457, 7.237, 23.589], [2.159, 7.804, 17.873], [8.694, 0.25, 22.008], [6.302, 1.988, 24.026], [0.572, 9.094, 18.651], [8.55, 7.244, 19.958], [3.444, 3.729, 22.017], [1.798, 3.599, 18.468], [2.197, 0.238, 23.605], [7.863, 6.865, 15.385], [4.644, 8.965, 20.302], [7.296, -0.06, 18.239], [4.327, 4.148, 18.096], [6.123, 9.012, 18.672], [1.05, 1.986, 24.027], [5.973, 3.734, 22.213], [3.67, 0.63, 16.575], [3.295, 3.741, 19.9], [4.868, 5.487, 22.495], [0.724, 3.734, 22.214], [6.312, 5.492, 24.017], [4.6, 5.466, 20.299], [7.363, 2.014, 20.018], [3.456, 7.238, 22.013], [5.972, 0.24, 22.213], [4.855, 1.988, 22.504], [1.953, 1.958, 20.354], [3.379, 0.29, 19.885], [9.88, 1.979, 20.423], [6.313, 8.985, 24.019], [10.698, 8.89, 16.498], [5.982, 7.238, 22.201], [5.205, 0.616, 15.349], [7.45, 0.239, 23.596], [10.465, 3.537, 13.239], [4.867, 8.988, 22.497], [2.09, 8.086, 15.899], [3.493, 1.989, 23.986], [3.228, 7.382, 19.747], [8.694, 3.727, 22.009], [8.39, 3.621, 19.896], [1.06, 5.49, 24.022], [2.106, 5.713, 19.773], [3.501, 8.989, 23.969], [4.437, 2.043, 20.258], [0.724, 0.241, 22.214], [3.442, 0.25, 22.018], [5.966, 5.458, 18.7], [6.18, 1.399, 13.347], [2.199, 3.734, 23.604], [8.744, 1.988, 23.977], [3.464, 2.574, 16.515], [0.734, 7.237, 22.204], [4.683, 7.176, 18.132], [8.707, 7.239, 22.004], [8.391, 0.288, 19.849], [0.444, 5.291, 18.637], [9.843, 9.079, 20.329], [1.06, 8.984, 24.02], [9.871, 5.35, 20.314], [7.324, 5.37, 20.202], [9.909, 3.451, 18.468], [8.112, 5.151, 16.279], [10.185, 3.795, 14.567], [3.081, 4.872, 16.161], [9.68, 5.598, 16.972], [9.692, 8.893, 15.59], [7.21, 7.158, 18.444], [2.527, 9.964, 15.553], [9.96, 8.718, 14.249], [0.689, 1.981, 18.964], [9.973, 4.345, 12.263], [0.777, 3.957, 15.368], [7.501, 8.078, 15.91], [7.458, 4.244, 17.878], [5.92, 5.671, 16.502], [10.04, 0.408, 18.491], [8.405, 9.065, 16.035], [10.181, 7.267, 18.721], [5.16, 0.713, 14.016], [8.886, 3.92, 15.033], [6.213, 8.323, 16.396], [3.61, 3.84, 16.913]]}, "run_times": ["melt and quench of 2 cells with the learned potential PET-MAD, 64 runs (166 atoms): 2,622 to 7,358 s each on 4 vCPUs (AMD EPYC, Intel Xeon).", "r²SCAN relaxation, 128 runs (166 atoms): 108 to 1,376 s each on 16 vCPUs (AMD EPYC, Intel Xeon).", "HSE06 single point, 4 runs (166 atoms): 600 to 848 s each on 16 vCPUs (AMD EPYC, Intel Xeon)."]}